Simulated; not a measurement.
{"title": "Diffusion of Si through Ta₂C, by Ta vacancies", "series": ["Guests in Ta₂C, on the Ta site", "Si in conducting carbides, on a metal's site"], "method": "Plane-wave PAW DFT in our DFT code, in a neutral periodic cell of the ideal crystal, of fixed size, at 0 K, with no zero-point energy or spin–orbit coupling. The learned potential PET-OMat-S 1.0 proposed starting structures, and gives none of the values. r²SCAN relaxed them with quicker settings: a 2×2×2 k-mesh, a smearing of 0.2 eV, coarser grids, larger cores for a host's late metals, and plane waves that fade out around 390 eV. r²SCAN's energies are single points at those structures, on a 6×6×6 mesh (interpolated from a coarser one) with that cutoff at 390 eV and a search for lower electronic and magnetic states, and are extrapolated from a smearing of 0.1 eV to none. PBEsol, RPBE and optB86b-vdW gave single points on the coarse mesh, with spin only where r²SCAN has moments and with those structures stretched to each one's own lattice, and take r²SCAN's correction for the mesh. HSE06 did likewise at r²SCAN's lattice, for r²SCAN's lowest form and highest saddle alone, though a hybrid on so coarse a mesh is unreliable in a conductor. Tantalum has 13 valence electrons.", "search": "The potential found 25 forms and tried 105 paths between them. r²SCAN then made 15 relaxations, screened the saddles that could matter by single points, and made 7 climbing-image elastic bands, from bent starts. No saddle's vibrations were calculated. The search allows one vacancy, within 5.5 Å of the guest, and at most one host atom on a wrong site, so it leaves out clusters of vacancies. This is diffusion through the perfect lattice, while in a real film grain boundaries are often much faster.", "definitions": "The migration barrier is the highest saddle of the lowest path found on which the guest can travel without end, over the defect's lowest form. The pair has to travel as a whole, so the vacancy must also get round the guest, or leave it and come back. A binding energy is positive where the two attract. The activation energies are the highest saddle over the lone guest on its site, with and without the cost of making the vacancy, and hold at low temperature while few guests are paired. But where a vacancy costs less than the binding energy, most guests on these sites are paired in equilibrium, so the one with equilibrium vacancies counts from the pair, and equals the migration barrier. Clusters aren't allowed for. A guest that prefers another sort of site has to pay that difference too. A removed host atom goes to a reservoir at either of two limits. Each is where the host meets that pure element (body-centred cubic Ta; diamond) or, if that comes first, where the other element's vacancies cost nothing. Each method has its own limits, which are named as in r²SCAN. These are outer bounds, which ignore antisites, the host's other compounds and any that the guest would form. A relaxation volume is by how much the defect would swell the crystal at a fixed shape (which the bulk modulus also assumes), and directions are on the conventional cell's three axes.", "known_errors": "Against measurements, the main method's activation energies with equilibrium vacancies, taken at a pure element's chemical potential or midway between the two and not at these records' narrower limits, were 51% off on average (2.25 eV, and at worst 101% too high, for Mo in MoSi₂) for 10 cases in TiC, ZrC, NbC, NiAl, MoSi₂, TiSi₂, CoSi₂ and TiN, and 9 were too high. That misses our mark for the values. The other functionals erred alike. The cell's size and the search's limits explain a part. The rest, which wasn't tested, is probably that real samples are off stoichiometry, and diffuse by clusters of defects or along boundaries. So diffusion in a real film may be many decades faster. The barrier wasn't checked apart from the other terms. In tests, a final mesh 1.6 times as dense moved 9 barriers by 0.01 eV on average (0.4% of their size, and 0.03 eV at most), and 21 vacancies' formation energies by 0.03 eV on average (1.4% of their size, and 0.13 eV at most). Cells of twice the size moved 14 barriers by 0.09 eV on average (3.0% of their size, and 0.39 eV at most), and 12 vacancies' formation energies by 0.07 eV on average (2.3% of their size, and 0.29 eV at most). VASP in our DFT code's place moved 7 barriers by 0.01 eV on average (0.3% of their size, and 0.02 eV at most), and 4 vacancies' formation energies by 0.01 eV on average (0.3% of their size, and 0.02 eV at most). The search can miss a lower path or form. Of 53 routes that a test searched again, twice as hard and with other potentials, 4 ended with a saddle or a resting form over 0.1 eV lower, and 2 with one that much higher, by up to 23% of the barrier. Binding energies are less sure in proportion. The denser mesh moved 7 of them by 0.03 eV on average (9% of their size, and 0.06 eV at most), and the larger cells moved 10 by 0.04 eV (10%, and 0.14 eV at most).", "host": {"name": "Ta₂C", "structure": "anti-CdI₂ type", "space_group": "P-3m1 (164)", "r²SCAN lattice constants, Å": [3.11, 3.11, 4.942], "r²SCAN bulk modulus, GPa": 270, "supercell": "108 sites, at least 11.85 Å from their images", "formation energy, eV per atom": {"r²SCAN": -0.73, "PBEsol": -0.67, "RPBE": -0.66, "optB86b-vdW": -0.66}, "r²SCAN mean Bader charges, e": {"Ta": 1.0, "C": -2.01}, "r²SCAN chemical potentials, in eV from the pure elements'": {"Ta-rich": {"Ta": 0.0, "C": -2.19}, "C-rich": {"Ta": -1.1, "C": 0.0}}}, "values": {"migration barrier, eV": {"r²SCAN": 3.68, "PBEsol": 3.43, "RPBE": 3.52, "optB86b-vdW": 3.48, "HSE06": 3.93}, "vacancy's formation energy, eV": {"against pure Ta": {"r²SCAN": 5.46, "PBEsol": 5.68, "RPBE": 5.16, "optB86b-vdW": 5.49}, "Ta-rich": {"r²SCAN": 5.46, "PBEsol": 5.68, "RPBE": 5.16, "optB86b-vdW": 5.49}, "C-rich": {"r²SCAN": 4.36, "PBEsol": 4.68, "RPBE": 4.17, "optB86b-vdW": 4.5}}, "activation energy with equilibrium vacancies, eV": {"Ta-rich": {"r²SCAN": 8.04, "PBEsol": 8.31, "RPBE": 7.66, "optB86b-vdW": 7.99}, "C-rich": {"r²SCAN": 6.94, "PBEsol": 7.31, "RPBE": 6.67, "optB86b-vdW": 6.99}}, "binding energy of the lowest pair, eV": {"r²SCAN": 1.1, "PBEsol": 0.8, "RPBE": 1.01, "optB86b-vdW": 0.98}, "activation energy at a fixed concentration of vacancies, eV": {"r²SCAN": 2.58, "PBEsol": 2.62, "RPBE": 2.51, "optB86b-vdW": 2.49}, "r²SCAN binding energy of a pair 5.37 Å apart, partly with the quicker settings, eV": -0.01, "the path's highest hop that moves the guest": {"in which": "an atom of Ta moves 3.19 Å and the guest moves 2.06 Å", "its top over the lowest pair, eV": {"r²SCAN": 3.68, "PBEsol": 3.43, "RPBE": 3.52, "optB86b-vdW": 3.48, "HSE06": 3.93}}, "directions": "That barrier is for travel within the (0 0 1) plane or any equivalent. A vacancy that goes further than 5.5 Å from the guest wasn't tried, and might open more directions at that barrier.", "migration barrier in all three dimensions (an upper bound), eV": {"r²SCAN": 5.26, "PBEsol": 4.96, "RPBE": 4.95, "optB86b-vdW": 5.05}, "agreement": "r²SCAN, PBEsol, RPBE and optB86b-vdW put the migration barrier from 3.43 to 3.68 eV, a spread of 7% of r²SCAN's value."}, "rates": {"about": "Each is log₁₀ of a rate in s⁻¹, as ν exp(−E/kT) with that functional's energy. ν is 2.8 THz, the frequency in a sine-shaped well of the limiting hop's r²SCAN height, length and mass. That leaves out the entropy and the number of equivalent hops, which can add two or more decades, and an error of 0.1 eV is 0.75 decades at 400 °C.", "one pair's passages over the highest saddle": {"100 °C": {"r²SCAN": -37.3, "PBEsol": -33.8, "RPBE": -35.0, "optB86b-vdW": -34.5}, "400 °C": {"r²SCAN": -15.1, "PBEsol": -13.2, "RPBE": -13.9, "optB86b-vdW": -13.6}, "800 °C": {"r²SCAN": -4.8, "PBEsol": -3.6, "RPBE": -4.1, "optB86b-vdW": -3.9}}}, "the lowest form, in r²SCAN": {"form": "The guest lies off the sites, 1.51 Å from the nearest. Empty sites: Ta (1.5 Å from the guest), Ta (1.5 Å from the guest).", "guest's nearest atoms' distances, Å": {"Ta": [2.66, 2.66, 2.66, 2.66, 3.37, 3.37, 3.39, 3.39], "C": [2.99, 2.99, 3.0, 3.0]}, "guest's moment, μB": 0.0, "relaxation volume, Å³": -2.7, "atoms around the guest (x y z from it, Å)": "Ta -2.30 0.44 -1.26; Ta 0.77 2.22 1.26; Ta 2.31 -0.45 1.26; Ta -0.76 -2.22 -1.26; C -0.76 1.39 2.54; C -0.82 1.36 -2.54; C 0.83 -1.37 2.54; C 0.77 -1.40 -2.54; Ta -2.27 2.17 1.23; Ta -0.75 3.05 -1.23; Ta 0.76 -3.06 1.23; Ta 2.27 -2.19 -1.23"}, "the highest saddle, in r²SCAN": {"on a hop in which": "an atom of Ta moves 3.19 Å and the guest moves 2.06 Å", "guest's nearest atoms' distances, Å": {"C": [2.01, 2.17]}, "guest's moment, μB": 0.0, "relaxation volume, Å³": -6.7, "atoms around the guest (x y z from it, Å)": "C -1.33 -0.52 1.42; C 1.69 -0.45 1.29; Ta 0.25 -1.44 -2.24; C 0.21 2.25 1.49; Ta -1.34 -2.35 0.19; Ta 2.32 0.76 -1.25; Ta 1.78 -2.22 0.18; Ta -1.27 1.28 -2.23; Ta -2.87 0.38 0.19; Ta 0.21 -1.40 2.68; Ta -1.31 1.29 2.68; Ta -1.30 3.06 0.22; Ta 1.76 1.27 2.59"}, "path": {"about": "Energies here are r²SCAN's with the quicker settings, over form A, which is the lowest with the final ones. These hops can be repeated without end, and each round advances the guest by 1.56 Å along [1 0 0] on average.", "forms": {"A": {"energy, eV": 0.0, "form": "The guest lies off the sites, 1.51 Å from the nearest. Empty sites: Ta (1.5 Å from the guest), Ta (1.5 Å from the guest)."}, "B": {"energy, eV": 0.38, "form": "The guest is on a site of Ta, 0.68 Å from its centre. Empty site: Ta (3.1 Å from the guest)."}, "C": {"energy, eV": 0.48, "form": "The guest lies off the sites, 1.63 Å from the nearest. Empty sites: Ta (1.6 Å from the guest), Ta (1.6 Å from the guest)."}}, "hops": [{"from": "A", "to": "B", "in which": "the guest moves 1.69 Å", "top, eV": 0.59}, {"from": "B", "to": "C", "in which": "an atom of Ta moves 3.19 Å and the guest moves 2.06 Å", "top, eV": 3.67}, {"from": "C", "to": "B", "in which": "an atom of Ta moves 3.19 Å and the guest moves 2.06 Å", "top, eV": 3.67}, {"from": "B", "to": "A", "in which": "the guest moves 1.69 Å", "top, eV": 0.59}]}, "run_times": ["r²SCAN relaxation of the perfect supercell, in our DFT code (108 atoms): 64 s on 16 vCPUs (AMD EPYC).", "r²SCAN single points at the full cutoff, on the fine mesh with a search for lower electronic states, and on the coarse mesh, in our DFT code, 6 runs (107 to 108 atoms): 518 to 1,648 s each on 16 vCPUs (AMD EPYC, Intel Xeon).", "single points in PBEsol, RPBE, optB86b-vdW, in our DFT code, 4 runs (107 to 108 atoms): 102 to 324 s each on 8 vCPUs (AMD EPYC, Intel Xeon).", "relaxations of a reference crystal or molecule in each functional, in our DFT code, 8 runs (1 to 8 atoms): 4 to 23 s each on 8 vCPUs (AMD EPYC).", "a search for forms and paths with the learned potential PET-OMat-S 1.0, which only proposes structures (107 atoms): 820 s on 8 vCPUs (Intel Xeon).", "a stretch of the search for the lowest path, which is many r²SCAN relaxations and elastic bands, in our DFT code, 2 runs (107 atoms): 2 to 3,069 s each on 16 vCPUs (AMD EPYC, AMD EPYC 9755).", "single points in HSE06, in our DFT code (107 atoms): 40 s on one H100.", "a search for single sites' forms with the learned potential PET-OMat-S 1.0, which only proposes structures, 2 runs (107 to 108 atoms): 55 to 214 s each on 4 vCPUs (AMD EPYC, Intel Xeon).", "r²SCAN relaxations of one site, in our DFT code, 2 runs (107 to 108 atoms): 220 to 252 s each on 8 vCPUs (AMD EPYC, Intel Xeon)."]}